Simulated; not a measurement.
{"formula": "Bi3FeMo2O12", "space_group": "C2/c", "property": "the electronic and static permittivities, Born charges and optical vibrations at Γ", "method": {"name": "the dielectric response, starting from the crystal as relaxed in revPBE+D3", "program": "our DFT code", "run_in": "revPBE+D3", "as_run": ["Our DFT code calculated the response to a field and the vibrations at Γ by perturbation theory in revPBE+D3, for the relaxed crystal, in its magnetic order and averaged over that order's domains."], "by_quantity": ["birefringence: revPBE+D3, of the electrons alone, at long wavelengths; in size", "refractive index: revPBE+D3, of the electrons alone, at long wavelengths"], "in_general": "Perturbation theory gives the electronic permittivity and, except in most magnets, the Born charges. Where it can't take the ground state's functional, another stands in. Harmonic vibrations give the ions' part. Against measurements, r²SCAN's electronic permittivity was typically 5% off (HSE06's 2%), at worst 31% high or 66% low, and the top frequency 3%. Across 120 crystals, r²SCAN's static permittivity was typically 4% off below 20, and 21% above. Our DFT code gives the electrons' response and force constants. A repeat uses VASP. Our own scripts take slopes where runs give only forces or Berry phases, impose symmetry and sum rules, find the modes, and apply Gonze and Lee's formulas."}, "notes": ["Our DFT code calculated the response to a field and the vibrations at Γ by perturbation theory in revPBE+D3, for the relaxed crystal, in its magnetic order and averaged over that order's domains."], "caution": "Some of these results are doubtful; see the notes after them.", "structure": {"cell": {"a": 16.936, "b": 11.733, "c": 5.294, "beta": 107.64}, "sites": [["Bi", "4e", 0, 0.1525, 0.25], ["Bi", "8f", 0.1521, 0.3873, 0.4079], ["Fe", "4e", 0, 0.6209, 0.25], ["Mo", "8f", 0.1677, 0.1272, 0.9216], ["O", "8f", 0.05, 0.2948, 0.5303], ["O", "8f", 0.0883, 0.4567, 0.0022], ["O", "8f", 0.0895, 0.0461, 0.6961], ["O", "8f", 0.1162, 0.2087, 0.1193], ["O", "8f", 0.2169, 0.2106, 0.7359], ["O", "8f", 0.2459, 0.0412, 0.1418]], "relaxed_in": "revPBE+D3", "starting_structure": "a calculated one from the Materials Project"}, "values": {"electronic_permittivity": 6.24, "static_permittivity": 26.9, "refractive_index": 2.498, "birefringence": 0.174, "lowest_optical_vibration_at_Γ_in_cm⁻¹": 50, "highest_vibration_at_Γ_without_the_longitudinal_shift_in_cm⁻¹": 872, "highest_vibration_at_Γ_with_the_longitudinal_shift_in_cm⁻¹": 877}, "notes_on_the_results": {"notes": ["Electronic permittivity ε∞, with the ions held: 5.73 along b, and from 6.40 to 6.59 in the plane of a and c, with a mean of 6.24. Well below the gap and above the vibrations, the mean gives a refractive index of 2.498, and the birefringence is 0.174. In revPBE+D3, whose gaps are usually too narrow, the least direct gap is only 1.44 eV, and spin–orbit coupling is left out, so the index and the figures that follow from it may be far off.", "Born charges in e, as means over directions, with their range over an element's sites: Bi +5.01 to +5.20, Fe +3.37, Mo +5.22, O −2.70 to −2.07.", "Static permittivity, with the ions free and the cell held: 26.9 along b, and from 26.0 to 27.7 in the plane of a and c, with a mean of 26.9. Of the 20.6 that the ions add to the mean, 3.81 comes from the vibration at 75 cm⁻¹ (kinetic energy 36% Bi, 32% Mo and 31% O), 3.04 from that at 85 cm⁻¹ (42% Mo, 35% O and 20% Bi) and 2.69 from that at 112 cm⁻¹ (45% O, 32% Bi and 24% Mo). The lowest vibration that adds 0.1 or more is at 66 cm⁻¹ (85% Bi), and adds 0.20. The polar vibrations' mean frequency, weighted by what each adds and taken over inverse squares, is 106 cm⁻¹.", "Optical vibrations at Γ, without the longitudinal shift, run from 50 to 872 cm⁻¹, and number 105. The lowest one's kinetic energy is 91% Bi, and the highest one's 98% O. With the field that a long polar wave brings, the highest frequency in any direction is 877 cm⁻¹."], "on_the_method": {"caveats": ["In revPBE+D3, whose gaps are usually too narrow, the least direct gap is only 1.44 eV, and spin–orbit coupling is left out, so the index and the figures that follow from it may be far off.", "D3's coefficients change steeply with this crystal's size, which may have given it a false cell, energy, modulus or magnetic order."]}}, "run_times": {"this_calculation": ["Our DFT code, revPBE+D3 DFPT Γ-point phonons, permittivity and Born charges with their ground state (72 atoms, 3×3×3 k-mesh, 4×4×4 k-mesh for the field's response in a reduced basis, spin-polarised): 17 h on 32 vCPUs (AMD EPYC)."]}}